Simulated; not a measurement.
{"formula": "Cs2K2SI2", "space_group": "I4/mmm", "property": "effective masses", "method": {"name": "r²SCAN+rVV10 without spin–orbit coupling or phonons, as the bare bands' conductivity masses, averaged over each edge's carriers at 300 K", "program": "The DFT code and BoltzTraP2 26.3.1", "known_error": "In our tests against HSE06 with spin–orbit coupling, r²SCAN's mean masses were 8% off for the electrons of 12 semiconductors and 13% off for the holes of nine, which were mostly too light."}, "notes": ["A carrier's mass is the harmonic mean over directions.", "The distance to the next band is the least at one k-point, among the states within 0.1 eV of the edge.", "Spin–orbit coupling on its heavy atoms can change the masses markedly.", "Spin–orbit coupling splits a degenerate valence top, and can make the holes' density-of-states mass lighter.", "Values are capped at 50 mₑ. A heavier mass is only rough, and the interpolation's noise can make it far too light.", "The remaining notes are on the crystal's structure and ground state.", "The gap in r²SCAN+rVV10 is typically 20 to 30% too narrow, by our tests."], "structure": {"cell": {"a": 5.869, "c": 19.491}, "sites": [["Cs", "4e", 0, 0, 0.1669], ["K", "4c", 0, 0.5, 0], ["S", "2a", 0, 0, 0], ["I", "4e", 0, 0, 0.3677]], "relaxed_in": "r²SCAN+rVV10", "starting_structure": "a calculated one from the Alexandria database"}, "values": {"electron_mass_mₑ": 0.4, "electron_masses_by_direction_mₑ": {"in the ab plane": 0.38, "along c": 0.46}, "electron_density_of_states_mass_mₑ": 0.39, "effective_density_of_conduction_states_at_300_K_per_cm3": 6.2e+18, "conduction_bottom_at": "Γ", "distance_to_the_next_conduction_band_eV": 0.69, "hole_mass_mₑ": 1.7, "hole_masses_by_direction_mₑ": {"in the ab plane": 1.1, "along c": "over 50"}, "hole_density_of_states_mass_mₑ": 4.8, "effective_density_of_valence_states_at_300_K_per_cm3": 2.6e+20, "valence_top_at": "Γ", "distance_to_the_next_valence_band_eV": 0.0}, "ground_state": {"method": "r²SCAN+rVV10", "program": "dft", "energy_above_hull_meV_per_atom": 84, "magnetic_order": "none"}, "notes_on_the_results": {"notes": ["Holes, whose edge lies at Γ: 1.12 mₑ in the ab plane and 52 along c, with a harmonic mean of 1.66. Their density-of-states mass, with all bands and valleys, is 4.75 mₑ. Two bands meet at the edge, to within 5 meV."]}, "run_times": {"this_property": ["r²SCAN+rVV10 single point with band energies, 2 runs (7 atoms, 32 k-points): 6 s (bands at 1 k-point) and 9 s (bands at 20 k-points) on 4 vCPUs (Intel Xeon).", "r²SCAN+rVV10 single point with band energies, 5 runs (7 atoms, 32 k-points): from 11 s to 33 s (both of those: bands at 320 k-points) on 16 vCPUs (Intel Xeon), summing to 83 s.", "BoltzTraP2, band interpolation and Boltzmann transport (7 atoms, 4 bands, 536 irreducible k-points): 11 s on 4 vCPUs (AMD EPYC).", "Together these used 24 vCPU-minutes."]}}